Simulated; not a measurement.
{"formula": "AlTe", "space_group": "C2/m", "property": "refractive index and optical absorption", "method": {"name": "r²SCAN+rVV10 by independent particles, moved to HSE06's gap, without excitons, local fields, phonons or spin–orbit coupling", "program": "dft", "known_error": "In our tests on 54 crystals with direct gaps over 1.2 eV, it missed the refractive index measured below the gap by 3% on average, while Abbe numbers were about a quarter too high, and absorption near the edge was often only half the measured."}, "notes": ["Local fields would lower the index and the absorption most for light polarised perpendicular to its layers. In our tests on four layered semiconductors, that index less the one within the layers was 0.2 to 0.6 too high, so a large birefringence may be half the real one, and a small one many times too small or of the wrong sign. If p, d or f levels of Te form a band edge, spin–orbit coupling mixes them, which can brighten a weak or forbidden transition, though not one that parity forbids, and can shrink the spread between polarisations.", "The onsets share the error of HSE06's gap. In our tests on 150 semiconductors to which it gave 1 to 4 eV, HSE06 missed the measured gap by 0.3 eV on average, and was up to about 1 eV too narrow in ionic ones.", "Coordinates of k are in the reciprocal axes of the conventional cell.", "The remaining notes are on the crystal's structure and ground state.", "The gap in r²SCAN+rVV10 is typically 20 to 30% too narrow, by our tests."], "caution": "Some of these results are doubtful; see the notes after them.", "structure": {"cell": {"a": 17.989, "b": 4.093, "c": 10.701, "beta": 106.44}, "sites": [["Al", "4i", 0.0656, 0, 0.0864], ["Al", "4i", 0.255, 0, 0.6962], ["Al", "4i", 0.3592, 0, 0.5782], ["Te", "4i", 0.0451, 0, 0.3265], ["Te", "4i", 0.3432, 0, 0.3234], ["Te", "4i", 0.344, 0, 0.9431]], "relaxed_in": "r²SCAN+rVV10", "starting_structure": "a calculated one from the Alexandria database"}, "values": {"refractive_index_at_long_wavelengths": 2.73, "electronic_permittivity": 7.44, "refractive_index_at_589_nm": 3.02, "refractive_index_at_589_nm_by_polarisation": {"at 29° from a": 2.93, "along b": 3.04, "at 46° from c": 3.08}, "birefringence_at_long_wavelengths": 0.115, "birefringence_at_589_nm": 0.148, "abbe_number": null, "onset_of_direct_absorption_at_1_per_μm_eV": 2.5, "onset_above_band_gap_eV": 0.36, "onset_of_direct_absorption_at_10_per_μm_eV": 3.08, "direct_absorption_at_589_nm_per_μm": 0, "efficiency_of_an_ideal_solar_cell_0.5_μm_thick_by_direct_absorption_percent": 10.6}, "ground_state": {"method": "r²SCAN+rVV10", "program": "dft", "energy_above_hull_meV_per_atom": 3, "magnetic_order": "none"}, "notes_on_the_results": {"notes": ["Every transition is moved up by 0.36 eV, which makes the least direct gap 2.31 eV, as in HSE06. The band gap in HSE06 is 2.15 eV, and without phonons nothing is absorbed between the two.", "The transition across r²SCAN+rVV10's least direct gap, at the zone-boundary point k = (1, 0, −0.5), is forbidden or nearly so: its Kane energy 2|p|²/m is under 0.01 eV. The first transition at that point whose mean Kane energy is 1 eV or more lies 0.17 eV higher.", "Some polarisation reaches 1 per μm at 2.47 eV, and at 2.76 eV all of them do, a spread of 0.29 eV. The first polarisation lies perpendicular to the bc plane and the last along b, 90° apart.", "Up to 9 eV, the mean ε₂, smoothed, has a peak of 19 at 4.8 eV.", "The mean index rises by 0.3211 from 656 to 486 nm, for an Abbe number of 6.3, which doesn't count, since the crystal absorbs at or near those wavelengths.", "Sunlight (AM1.5G) offers 11.6 mA/cm² above the band gap of 2.15 eV, of which a film 500 nm thick on a mirror, with no reflection at its front, absorbs 6.3 by direct transitions. With only the radiative loss of a perfect absorber with that gap, a film's efficiency would be 10.6%.", "Spin–orbit coupling, which is left out, narrows the least direct gap by 0.06 eV, and may move the onsets by as much.", "The remaining notes are on the crystal's structure and ground state.", "An estimate puts this formula's other structure higher. It rests on a stored DFT result in the DFT code's r²SCAN, shifted by a fit to the scale of the DFT code's r²SCAN+rVV10. Only the shift depends on a structure that a learned potential relaxed."]}, "run_times": {"this_property": ["HSE06 single point with band energies (12 atoms, 36 k-points, bands at 5 k-points): 35 s on 16 vCPUs (AMD EPYC).", "r²SCAN+rVV10 single point with independent-particle optics, 2 runs (12 atoms, 60 k-points): 36 s (1 k-point for the optics, 24 empty bands) and 8.0 min (66 empty bands) on 4 vCPUs (AMD EPYC).", "Together these used 44 vCPU-minutes."]}}